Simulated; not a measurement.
{"formula": "Cu2Zn6Al", "space_group": "C2/m", "property": "electric field gradients and quadrupole couplings", "method": {"name": "r²SCAN", "program": "dft", "known_error": "In our tests on 74 crystals, 83 quadrupole couplings of various elements lay typically 10% from the measured ones, and within 25% four times in five, though small ones can be far off."}, "notes": ["The gradients are for atoms at rest. Vzz is the tensor's principal value of largest size. A coupling is the size of eQVzz/h, for the isotope's tabulated quadrupole moment Q (Stone, IAEA, INDC(NDS)-0833, 2021). A site's number counts its element's sites in the structure's order."], "caution": "Some of these results are doubtful; see the notes after them.", "structure": {"cell": {"a": 11.552, "b": 2.639, "c": 9.005, "beta": 114.01}, "sites": [["Cu", "4i", 0.3661, 0, 0.756], ["Zn", "4i", 0.0215, 0, 0.6745], ["Zn", "4i", 0.2744, 0, 0.1309], ["Zn", "4i", 0.3288, 0, 0.4474], ["Al", "2a", 0, 0, 0]], "relaxed_in": "r²SCAN", "starting_structure": "a calculated one from the Alexandria database"}, "values": {"sites": {"Cu": {"Vzz_1e21_V_per_m2": -1.46, "asymmetry": 0.56, "Vzz_axis": "along b (towards a neighbouring Cu)", "isotope": "63Cu", "quadrupole_coupling_size_MHz": 7.75, "highest_NQR_line_MHz": 4.07}, "Zn1": {"Vzz_1e21_V_per_m2": 2.32, "asymmetry": 0.66, "isotope": "67Zn", "quadrupole_coupling_size_MHz": 6.84, "highest_NQR_line_MHz": 1.91}, "Zn2": {"Vzz_1e21_V_per_m2": 1.53, "asymmetry": 0.05, "isotope": "67Zn", "quadrupole_coupling_size_MHz": 4.51, "highest_NQR_line_MHz": 1.35}, "Zn3": {"Vzz_1e21_V_per_m2": -1.5, "asymmetry": 0.91, "isotope": "67Zn", "quadrupole_coupling_size_MHz": 4.42, "highest_NQR_line_MHz": 1.18}, "Al": {"Vzz_1e21_V_per_m2": 5.63, "asymmetry": 0.0, "isotope": "27Al", "quadrupole_coupling_size_MHz": 20.0, "highest_NQR_line_MHz": 5.99}}}, "ground_state": {"method": "r²SCAN", "program": "dft", "energy_above_hull_meV_per_atom": 53, "magnetic_order": "none"}, "notes_on_the_results": {"notes": ["At Cu, a coarser mesh of k-points changes the gradient by 10%.", "By Löwdin's projections, Cu's d orbitals hold 9.78 electrons, and dxy + dx²−y² − (dxz + dyz)/2 − dz² is 0.00, with z along the axis of Vzz. These counts move charge from anions to cations, so they compare only between sites with like neighbours, and to about 0.03 electron. A positive imbalance makes Vzz more positive, but uneven p orbitals, which aren't counted, often outweigh it.", "At Zn1, Zn2, Zn3 and Al, a coarser mesh of k-points may change the gradient by up to a quarter, or by 0.04 × 10²¹ V/m² where it is small.", "Where the asymmetry is near 1, Vzz's sign and axis say little."]}, "run_times": {"this_property": ["r²SCAN single point with electric field gradients, 2 runs (9 atoms): 27 s (1,620 k-points) and 53 s (3,456 k-points) on 16 vCPUs (AMD EPYC).", "r²SCAN single point (9 atoms, 735 k-points): 16 s on 16 vCPUs (AMD EPYC).", "Together these used 26 vCPU-minutes."]}}